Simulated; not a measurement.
{"formula": "CsRb3Ag2Sb2", "space_group": "Pm", "property": "Bader charges", "method": {"name": "r²SCAN+rVV10, with Bader's analysis of the density", "program": "our DFT code", "known_error": "In our tests on over 100 crystals, our DFT code's and VASP's mean charges of an element differed by 0.01 e in the median, and by about 0.3 e at most, in perchlorates, where our DFT code's match a calculation with all the electrons."}, "notes": ["A Bader charge is not an oxidation state: in a salt it's usually smaller, and in an alloy it also counts how the atoms share the space.", "Our own script averages the atoms' charges, and gives any maximum of the density on a bond between two like atoms of a non-metal or metalloid to those atoms.", "The values leave out spin–orbit coupling.", "The remaining notes are on the crystal's structure and ground state.", "The gap in r²SCAN+rVV10 is typically 20 to 30% too narrow, by our tests."], "values": {"mean_charges_e": {"Cs": 0.68, "Rb": 0.73, "Ag": -0.34, "Sb": -1.09}, "mean_basin_volumes_Å3": {"Cs": 40.3, "Rb": 31.5, "Ag": 33.8, "Sb": 50.4}}, "structure": {"cell": {"a": 6.72, "b": 6.499, "c": 7.206, "beta": 105.5}, "sites": [["Cs", "1a", 0, 0, 0], ["Rb", "1a", 0.3521, 0, 0.6722], ["Rb", "1b", 0.0716, 0.5, 0.3492], ["Rb", "1b", 0.7258, 0.5, 0.6805], ["Ag", "2c", 0.5415, 0.2506, 0.1774], ["Sb", "1a", 0.7826, 0, 0.441], ["Sb", "1b", 0.296, 0.5, 0.9161]], "relaxed_in": "r²SCAN+rVV10", "starting_structure": "a calculated one from the Open Quantum Materials Database"}, "ground_state": {"method": "r²SCAN+rVV10", "program": "our DFT code", "energy_above_hull_meV_per_atom": 5, "magnetic_order": "none"}, "run_times": {"this_property": ["Our DFT code, r²SCAN+rVV10 single point with Bader charges (8 atoms, 120 k-points): 58 s on 4 vCPUs (Intel Xeon)."]}}